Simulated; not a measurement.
{"formula": "FrTi3F9", "space_group": "C2/m", "property": "band gap", "method": {"name": "HSE06, without phonons or spin–orbit coupling", "program": "dft", "known_error": "In our tests HSE06 and r²SCAN disagreed on which magnets are half-metals, as on Co₂MnSi and Co₂FeSi, and we have no test of one spin's gap against measurement."}, "notes": ["HSE06 exaggerates a metal's splitting of the spins, and can make a half-metal of one that really has no such gap, or no moments.", "The calculation keeps the crystal's symmetry, so it could miss a gap that needs orbitals or charges to order, or atoms to pair.", "The remaining notes are on the crystal's structure and ground state.", "Nearly all the compounds of Fr from which the hull is built are copies of like elements' compounds, so a missing competing phase is likelier than usual.", "r²SCAN+U can choose the wrong magnetic order, or give one to a crystal that really has none.", "A U can give moments to a compound with one d electron that really has none, as it does the metal SrVO₃, and VO₂, whose ions really pair.", "With a U, an order of the d orbitals can distort a crystal far more than it really does."], "caution": "The crystal's structure or ground state is in some doubt; see the notes after the results.", "values": {"band_gap_eV": 0.0, "gap_of_one_spin_eV": 8.96, "sizes_of_the_largest_moments_within_atomic_spheres_μB": {"Ti": 1.0}}, "structure": {"cell": {"a": 7.734, "b": 13.357, "c": 3.971, "beta": 90.89}, "sites": [["Fr", "2a", 0, 0, 0], ["Ti", "2d", 0, 0.5, 0.5], ["Ti", "4f", 0.25, 0.25, 0.5], ["F", "2b", 0, 0.5, 0], ["F", "4e", 0.25, 0.25, 0], ["F", "4h", 0, 0.204, 0.5], ["F", "8j", 0.1987, 0.3985, 0.506]], "relaxed_in": "r²SCAN+U (U = 1.4 eV on Ti)", "starting_structure": "a guess, made by putting other elements into another crystal's structure, with its cell estimated from like compounds, by learned potentials and a fit to DFT's volumes"}, "ground_state": {"method": "r²SCAN+U", "program": "dft", "energy_above_hull_meV_per_atom": 0, "band_gap_eV": 0.0, "band_gap_with_spin_orbit_eV": 0.0, "magnetic_order": "ferromagnetic", "kind_of_order_is_decided_in_this_method": false}, "notes_on_the_results": {"notes": ["It is a half-metal in HSE06: the minority spin has a gap of 8.96 eV, with the Fermi level about 7.4 eV above the gap's lower edge.", "In r²SCAN+U it is a half-metal too.", "The remaining notes are on the crystal's structure and ground state.", "The crystal's relaxation began in space group P6/mmm with 13 atoms in the primitive cell, and didn't keep that symmetry.", "The magnetic order is undecided, since the lowest states are too close to rank with confidence.", "The crystal comes out as a metal with its U, which suits insulators: a U favours moments, and an order of charges or orbitals that would open a gap can be missed."]}, "run_times": {"this_property": ["HSE06 single point with band energies, 2 runs (13 atoms, 72 k-points, bands at 5 k-points, spin-polarised): 85 s to 1.8 min each on 32 vCPUs (Intel Xeon).", "PBEsol+U single point, 2 runs (13 atoms, 12 k-points, spin-polarised): 16 to 47 s each on 4 vCPUs.", "PBEsol+U search for the lowest filling of the orbitals (13 atoms, 12 k-points, spin-polarised, light settings): 1.8 min on 4 vCPUs (AMD EPYC).", "Together these used 1.9 vCPU-hours."]}}